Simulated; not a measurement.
{"formula": "VPd6In", "space_group": "P4/mmm", "property": "plasma frequency and Fermi velocity", "method": {"name": "r²SCAN", "program": "The DFT code and BoltzTraP2 26.3.1", "known_error": "In our tests on 28 metals, its plasma frequencies missed the measured ones by 13% in the median and were mostly too high, most of all in the magnets Fe and FeSn, at 1.7 and 2.6 times the measured."}, "notes": ["BoltzTraP2 interpolated the bands from 556 irreducible k-points. The sums over the Fermi surface are at 300 K, without spin–orbit coupling. The plasma frequency is Drude's, unscreened. All electrons are taken to have one mean free path λ, which isn't calculated. Correlations that make electrons heavier are left out.", "These are the figures of the magnetic order that is given, and can change much with that order.", "The remaining notes are on the crystal's structure and ground state.", "r²SCAN can give a metal moments that are too large, or that the real one lacks, and can choose the wrong order."], "values": {"plasma_frequency_eV": 3.13, "rms_fermi_velocity_1e5_m_per_s": 3.02, "resistivity_times_mean_free_path_1e-16_ohm_m2": 17.5, "lowest_plasma_frequency_eV": 1.8, "highest_plasma_frequency_eV": 3.61, "resistivity_times_mean_free_path_along_best_axis_1e-16_ohm_m2": 13.7, "resistivity_times_mean_free_path_along_worst_axis_1e-16_ohm_m2": 39.2}, "structure": {"cell": {"a": 3.926, "c": 7.909}, "sites": [["V", "1a", 0, 0, 0], ["Pd", "1c", 0.5, 0.5, 0], ["Pd", "1d", 0.5, 0.5, 0.5], ["Pd", "4i", 0, 0.5, 0.2381], ["In", "1b", 0, 0, 0.5]], "relaxed_in": "r²SCAN", "starting_structure": "a calculated one from the Alexandria database"}, "ground_state": {"method": "r²SCAN", "program": "dft", "energy_above_hull_meV_per_atom": 0, "magnetic_order": "antiferromagnetic"}, "notes_on_the_results": {"notes": ["The plasma frequency is 3.61 eV in the ab plane and 1.80 along c, with a root mean square of 3.13. On their own k-mesh, these sums have 0.62 states per eV and atom at the Fermi level.", "The resistivity times λ is 13.7 × 10⁻¹⁶ Ω m² in the ab plane and 39.2 along c, with a harmonic mean of 17.5."]}, "run_times": {"this_property": ["r²SCAN single point with band energies, 11 runs (16 atoms, 392 k-points, spin-polarised): from 30 s (bands at 38 k-points) to 65 s (bands at 278 k-points) on 16 vCPUs (AMD EPYC), summing to 9.6 min.", "BoltzTraP2, band interpolation and Boltzmann transport, 4 runs (16 atoms, 22 bands): from 5 s (38 irreducible k-points) to 10 s (556 irreducible k-points) on 4 vCPUs (AMD EPYC), summing to 26 s.", "Together these used 2.6 vCPU-hours."]}}